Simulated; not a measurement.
{"formula": "BaCrO4", "space_group": "Pnma", "property": "the elastic constants, and the bulk, shear and Young's moduli", "method": {"name": "small strains, starting from the crystal as relaxed in AM05", "program": "VASP 6.6.1", "run_in": "AM05", "as_run": ["VASP strained the relaxed crystal, in AM05."], "in_general": "The cell is strained slightly along each independent direction, its atoms are relaxed, and the elastic constants are read from the stresses, in the ground state's own method and magnetic order. The moduli are Hill's means for a dense polycrystal at 0 K. They say how a perfect crystal gives at first, and nothing of when it yields or breaks. Our DFT code, VASP or ABINIT gives the forces and stresses, and our own scripts fit the constants to them. Outside our DFT code they also relax the atoms, and they correct VASP's stress for its cutoff."}, "notes": ["VASP strained the relaxed crystal, in AM05."], "caution": "Some of these results are doubtful; see the notes after them.", "structure": {"cell": {"a": 9.049, "b": 5.574, "c": 7.328}, "sites": [["Ba", "4c", 0.1832, 0.25, 0.155], ["Cr", "4c", 0.0574, 0.25, 0.6923], ["O", "4c", 0.1815, 0.25, 0.5305], ["O", "4c", 0.3893, 0.25, 0.8876], ["O", "8d", 0.0809, 0.0099, 0.8206]], "relaxed_in": "AM05", "starting_structure": "a calculated one from the Materials Project"}, "values": {"bulk_modulus_in_GPa": null, "shear_modulus_in_GPa": null, "Young's_modulus_in_GPa": null}, "notes_on_the_results": {"notes": ["Stiffness: a strain of about 1% moves atoms by up to 0.19 Å, too far for the stresses to be taken as linear in it, so there are no reliable elastic constants. The crystal is very soft along that motion, or unstable. Atoms of the site O2 move furthest, one of them roughly along [02−1], under the strain ε₁ = +1%, ε₄ = +1.5% (x along a and y in the plane of a and b).", "A linear fit to the stresses all the same gives, in GPa, C₁₁ = 83.0, C₁₂ = 38.3, C₁₃ = 41.8, C₂₂ = 59.5, C₂₃ = 22.7, C₃₃ = 95.9, C₄₄ = −7.0, C₅₅ = 26.2, C₆₆ = 9.7 (atoms relaxed under strains of about 1%, x along a and y in the plane of a and b). By those the crystal would be mechanically unstable. These numbers may be far off, and don't count as results."]}, "run_times": {"this_calculation": ["The learned potential PET-OMat, finite-difference Hessian to precondition DFT's relaxation, 6 runs (24 atoms): 13 to 14 s each on 4 vCPUs (AMD EPYC), summing to 81 s.", "VASP, AM05 relaxation in a fixed cell for the elastic constants, 6 runs (24 atoms, 48 k-points): from 6.3 min (3 steps) to 53 min (13 steps) on 32 vCPUs, summing to 1.8 h.", "Together these used 58 vCPU-hours."]}}